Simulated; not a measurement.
{"material": "amorphous Al₃₁Ta₂₆Hf₂₃La₂₀ oxide", "nominal_atomic_percent": {"Al": 10.78, "Hf": 8.0, "La": 6.96, "O": 65.22, "Ta": 9.04}, "how_its_cells_were_made": "The learned potential PET-MAD-S 1.6 cooled 6 melts of about 100 atoms (starting temperature 4200 to 4500 K) at 92 to 99 K/ps, with its pressure corrected to DFT's, to 45% of their starting temperature, and then to 300 K in a few ps. VASP, in r²SCAN+rVV10 without spin, then relaxed each glass's atoms and volume at 0 K. Springs kept the hot anions from pairing. So fast a quench leaves more disorder than a real glass has, and the composition may really crystallise or unmix.", "cells": 5, "density": {"method": "The volume that VASP's r²SCAN+rVV10 gave after the learned potential's quench.", "known_error": "It was 4% from the measured density (root mean square) in 45 oxide glasses and dense films.", "g_per_cm3": 6.77}, "thermal_conductivity": {"method": "Calculated by the harmonic theory of Allen and Feldman, in r²SCAN+rVV10 without spin, by our plane-wave PAW DFT code. That relaxed each cell's atoms again at its volume, to 0.003 eV/Å, and found its force constants by perturbation theory, at 500 eV and Γ. They were interpolated to 4×4×4 wavevectors, with the long-ranged forces of the Born charges. A mode's diffusivity sums its couplings to the others by the heat flux, and we gave that sum's delta function a Gaussian's standard deviation of 1.1 to 1.2 meV, which is four spacings of the lower half of the modes. The modes have Bose–Einstein statistics, and the structure is frozen at every temperature. Anharmonicity, the long free paths of sound waves, any electrons' heat and a film's interfaces are left out.", "known_error": "It usually reads low, and it failed its check on films. For about 55 bulk oxide glasses at room temperature, it gave a median 0.8 of the measured value, and 0.65 to 1.1 for eight in ten. About a quarter of those were measured as diffusivities, which we multiplied by our own heat capacities. For 19 oxide and nitride films the median was 0.8 too, but that range was 0.5 to 1.6, and it predicted the changes between one laboratory's films no better than assuming none. In–Zn and In–Ga–Zn oxides read 0.45 to 0.75, and no oxide of Hf or Zr could be checked. Other temperatures are nearly unchecked, and the cold values can be much lower still, as Si₃N₄'s was at 100 K.", "numerical_tests": "In tests on three to fourteen oxide cells each, other k-points, a higher cutoff or HSE06 moved the value at 300 K by under 2%. Twice the atoms moved Al₂O₃'s by 2%, and SiO₂'s by −1 ± 8%. VASP's force constants, with our own sum, agreed within 3% in two cells.", "cautions": ["Some of these results are doubtful; see the notes after them."], "at_300_k_w_per_m_k": 0.744, "its_standard_error_over_the_cells": 0.01, "by_cell_at_300_k_w_per_m_k": {"1": 0.728, "2": 0.747, "3": 0.788, "4": 0.743, "5": 0.716}, "thermal_diffusivity_at_300_k_mm2_per_s": 0.322, "by_temperature_w_per_m_k": {"100 K": 0.365, "150 K": 0.504, "200 K": 0.609, "250 K": 0.687, "300 K": 0.744, "400 K": 0.818, "500 K": 0.86, "600 K": 0.886}, "notes_on_the_results": {"cautions": ["In cell 1, some interpolated modes away from Γ are imaginary, and are left out."]}}, "minimum_thermal_conductivity": {"method": "Cahill and Pohl's formula, for comparison, with the speeds of sound from Voigt's averages of VASP's r²SCAN+rVV10 elastic constants. For those a learned potential proposed how the ions follow a strain.", "known_error": "For about 75 oxides and nitrides, the value at 300 K was a median 1.0 times the measured one, and 0.7 to 1.6 for eight in ten. Such cells' Young's moduli average about a fifth under the measured ones, so the speeds are probably a tenth low.", "longitudinal_and_transverse_speeds_km_per_s": [4.7, 2.38], "at_300_k_w_per_m_k": 0.86, "at_high_temperature_w_per_m_k": 0.94}, "thermodynamics": {"method": "Our harmonic sums over the same r²SCAN+rVV10 modes of our DFT code, at constant volume.", "known_error": "They weren't checked against measurements. They leave out anharmonicity, expansion, the glass transition and the configurational entropy.", "heat_capacity_j_per_g_k": {"100 K": 0.142, "150 K": 0.211, "200 K": 0.266, "250 K": 0.309, "300 K": 0.341, "400 K": 0.383, "500 K": 0.408, "600 K": 0.424}, "vibrational_entropy_at_300_k_j_per_k_and_mole_of_atoms": 19.6, "zero_point_energy_mev_per_atom": 72.4}, "vibrations": {"method": "Our sums over the same harmonic r²SCAN+rVV10 modes and Allen–Feldman diffusivities of our DFT code, with the cells pooled. A participation ratio is 1 where all atoms share a mode's energy equally.", "known_error": "They weren't checked against measurements. In four cells of various glasses, VASP's wavenumbers agreed within about 5 cm⁻¹ (root mean square). So small a cell describes the lowest band poorly, and overstates a localised mode's participation ratio.", "columns": ["per cent of the modes", "their mean diffusivity in mm²/s", "per cent of the conductivity at 300 K", "their mean participation ratio at Γ", "per cent of the infrared intensity at Γ, by the Born charges of every cell"], "by_wavenumber_per_cm": {"0 to 50": [2.2, 0.752, 6.8, 0.15, 0.2], "50 to 100": [8.0, 0.457, 15.4, 0.21, 1.0], "100 to 150": [9.1, 0.348, 13.0, 0.26, 2.1], "150 to 200": [8.2, 0.293, 9.6, 0.34, 3.8], "200 to 250": [7.7, 0.287, 8.5, 0.39, 4.5], "250 to 300": [7.4, 0.312, 8.5, 0.4, 7.0], "300 to 350": [7.1, 0.311, 7.6, 0.4, 8.3], "350 to 400": [6.8, 0.299, 6.7, 0.36, 8.3], "400 to 450": [6.3, 0.289, 5.5, 0.33, 8.9], "450 to 500": [5.7, 0.255, 4.1, 0.3, 6.6], "500 to 550": [5.2, 0.25, 3.3, 0.26, 8.8], "550 to 600": [4.4, 0.254, 2.6, 0.24, 7.8], "600 to 650": [4.3, 0.283, 2.5, 0.26, 8.7], "650 to 700": [4.0, 0.26, 2.0, 0.24, 6.2], "700 to 750": [3.6, 0.249, 1.5, 0.23, 5.6], "750 to 800": [3.2, 0.24, 1.1, 0.19, 5.1], "800 to 850": [2.7, 0.208, 0.7, 0.14, 3.1], "850 to 900": [2.3, 0.148, 0.4, 0.11, 1.9], "900 to 950": [1.5, 0.084, 0.1, 0.07, 1.8], "950 to 1000": [0.4, 0.035, 0.0, 0.02, 0.4]}}, "dielectric_response": {"method": "Perturbation theory in r²SCAN+rVV10 by our DFT code, on a shifted 2×2×2 mesh, with the ions' part from the harmonic modes at Γ. One soft mode can dominate that part in a cell, so these are medians over every cell.", "known_error": "These weren't themselves checked against measurements. In 356 oxide cells both constants were a median 2% above those of a method in VASP, whose static constant erred by about 25% against measured oxides. That one was 1.6 to 1.8 times too high for five of nine films with much La or Zr, and only 0.4 to 0.6 of the four highest measured constants, those of Nb₂O₅, SrTa₂O₆, LaLuO₃ and a bismuth borate.", "electronic_dielectric_constant": 3.84, "static_dielectric_constant": 17.0, "mean_born_charges_e": {"Al": 2.97, "Hf": 4.79, "La": 4.21, "O": -2.27, "Ta": 5.34}}, "notes_on_the_results": {"remarks": ["One melt gave no relaxation. The relaxation stalled."]}, "run_times": ["r²SCAN+rVV10 relaxation, perturbation theory with a field and Allen–Feldman sums in our DFT code, 5 runs (98 to 103 atoms): 578 to 632 s each on 16 vCPUs (AMD EPYC)."]}